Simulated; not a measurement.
{"formula": "SrZnOSe", "space_group": "P2_12_12_1", "property": "orbital make-up of the electronic states", "method": {"name": "r²SCAN, with Löwdin's projections of the states", "program": "our DFT code", "known_error": "In our tests on 61 crystals, our DFT code and VASP agreed within 0.05 eV on a centre and 1 point on a share nine times in ten, but another choice of orbitals often changes a share by 10 to 60% of itself, and typically moves a centre by 0.1 eV, or by 0.3 for an early metal's d and 0.7 for a metal's p."}, "notes": ["Our DFT code projects the states on free atoms' orbitals, made orthogonal by Löwdin's method, and our own script averages over energy, so counts and shares are approximate.", "A shell's centre is the mean energy of the middle 80% of its filled states, over all its element's atoms, and its marks are the means around their 10% and 90% points. Its count includes its share of the bonds, so a formally empty shell has one too.", "What a shell has below the lowest energy that is counted, as in the 2s bands of N, O and F, is left out, so its count can be short.", "In our tests against measurement (in arXiv:1505.05245 and arXiv:2007.11150), r²SCAN put the d states of Zn and Cd 1.6 to 3.2 eV too high.", "Energies are from the valence-band top, and states are counted down to −12 eV, or −17 for Zn 3d. A shell may have gaps between its marks, so its centre is a mean and needn't be a level. Weight in a distant band can pull a mark far out, and the centre too.", "The shares of the highest filled and the lowest empty state are means over any states that are degenerate with them. Those within 0.3 eV can differ, since a flatter band nearby can outweigh that state.", "The empty d shell of Sr is projected on for the shares, and not for the counts.", "The d shell of Sr is wide enough to take in part of the neighbours' states, so its weight in the filled states can be too high.", "These states are calculated without spin–orbit coupling, which would split Se 4p.", "The remaining notes are on the crystal's structure and ground state.", "The gap in r²SCAN is typically 20 to 30% too narrow, by our tests."], "caution": "Some of these results are doubtful; see the notes after them.", "structure": {"cell": {"a": 6.043, "b": 6.931, "c": 7.758}, "sites": [["Sr", "4a", 0.0987, 0.0144, 0.157], ["Zn", "4a", 0.0831, 0.6687, 0.8957], ["O", "4a", 0.1266, 0.2145, 0.4147], ["Se", "4a", 0.1096, 0.3177, 0.8547]], "relaxed_in": "r²SCAN", "starting_structure": "a calculated one from the Open Quantum Materials Database"}, "values": {"filled_shells": {"Zn 3d": {"electrons_per_atom": 9.9, "centre_eV": -5.71, "lower_mark_eV": -6.2, "upper_mark_eV": -4.3}, "O 2p": {"electrons_per_atom": 5.4, "centre_eV": -2.45, "lower_mark_eV": -5.5, "upper_mark_eV": -0.9}, "Se 4p": {"electrons_per_atom": 5.3, "centre_eV": -1.46, "lower_mark_eV": -3.9, "upper_mark_eV": -0.3}}, "shares_within_0.3_eV_of_the_valence_band_top_percent": {"Se 4p": 70, "O 2p": 18, "Zn 3d": 5, "Sr 4d": 4, "the rest": 3}, "shares_within_0.3_eV_of_the_conduction_band_bottom_percent": {"Se 4p": 7, "O 2p": 3, "Sr 4d": 1, "the rest": 88}, "shares_of_the_highest_filled_state_percent": {"Se 4p": 68, "O 2p": 23, "Zn 3d": 6, "Sr 4d": 1, "the rest": 2}, "shares_of_the_lowest_empty_state_percent": {"Se 4p": 4, "O 2p": 2, "Sr 4d": 1, "the rest": 94}}, "ground_state": {"method": "r²SCAN", "program": "our DFT code", "energy_above_hull_meV_per_atom": 53, "magnetic_order": "none"}, "notes_on_the_results": {"notes": ["The rest of the states lies in shells that aren't named, such as most elements' outer s, or in no orbital, as between the atoms. At the conduction-band bottom it is so large that the named shells are a poor description. Most metals' empty p shells aren't projected on, so their neighbours' counts and shares take in part of that weight.", "The remaining notes are on the crystal's structure and ground state.", "Another structure of this formula, one from OQMD in space group P6_3mc, lies 53 meV per atom below the crystal."]}, "run_times": {"this_property": ["Our DFT code, r²SCAN single point with density of states, 2 runs (16 atoms, 4×4×4 k-mesh, 504-point k-mesh for the density of states): 42 to 72 s each on 16 vCPUs.", "Of these, the runs added for the analysis of the shells (methods run: r²SCAN) used 19 vCPU-minutes.", "Of these, the runs added for the analysis of the band edges (methods run: r²SCAN) used 11 vCPU-minutes.", "A calculation may also rest on runs that weren't added for it."]}}